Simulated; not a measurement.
{"formula": "Cs2SCl4", "space_group": "I4/mmm", "property": "effective masses", "method": {"name": "r²SCAN+rVV10 without spin–orbit coupling or phonons, as the bare bands' conductivity masses, averaged over each edge's carriers at 300 K", "program": "The DFT code and BoltzTraP2 26.3.1", "known_error": "We have no test on bands as narrow as its holes', whose masses depend strongly on the functional, and whose real carriers often hop as small polarons, while in our tests the electrons' masses of 12 semiconductors were 8% off HSE06's."}, "notes": ["A carrier's mass is the harmonic mean over directions.", "The distance to the next band is the least at one k-point, among the states within 0.1 eV of the edge.", "A density-of-states mass gives the effective density of states at 300 K, and can lie under the conductivity mass where a band isn't parabolic.", "Values are capped at 50 mₑ. A heavier mass is only rough, and the interpolation's noise can make it far too light.", "Coordinates of k are in the reciprocal axes of the conventional cell.", "The remaining notes are on the crystal's structure and ground state.", "The gap of a halide in r²SCAN+rVV10 is typically 25 to 35% too narrow, by our tests."], "values": {"electron_mass_mₑ": 1.0, "electron_masses_by_direction_mₑ": {"in the ab plane": 0.7, "along c": "over 50"}, "electron_density_of_states_mass_mₑ": 4.7, "effective_density_of_conduction_states_at_300_K_per_cm3": 2.5e+20, "conduction_bottom_at": "near k = (0.51, 0, 0)", "distance_to_the_next_conduction_band_eV": 0.52, "hole_mass_mₑ": 37, "hole_masses_by_direction_mₑ": {"in the ab plane": 25, "along c": "over 50"}, "hole_density_of_states_mass_mₑ": 23, "effective_density_of_valence_states_at_300_K_per_cm3": 2.7e+21, "valence_top_at": "zone-boundary point k = (0.5, 0.5, 0.5)", "distance_to_the_next_valence_band_eV": 0.78}, "structure": {"cell": {"a": 7.286, "c": 9.424}, "sites": [["Cs", "4d", 0, 0.5, 0.25], ["S", "2a", 0, 0, 0], ["Cl", "8h", 0.23, 0.23, 0]], "relaxed_in": "r²SCAN+rVV10", "starting_structure": "a calculated one from the Alexandria database"}, "ground_state": {"method": "r²SCAN+rVV10", "program": "dft", "energy_above_hull_meV_per_atom": 79, "magnetic_order": "none"}, "notes_on_the_results": {"notes": ["Electrons, whose edge lies at a point near k = (0.51, 0, 0): 0.70 mₑ in the ab plane and 130 along c, with a harmonic mean of 1.05. Their density-of-states mass, with all bands and valleys, is 4.69 mₑ. At the edge's own wavevector, the next band lies 0.74 eV higher. Among the states within 0.1 eV of the edge, that vertical distance falls to about 0.52 eV.", "Holes, whose edge lies at the zone-boundary point k = (0.5, 0.5, 0.5): 25.0 mₑ in the ab plane and 570 along c, with a harmonic mean of 36.7. Their density-of-states mass, with all bands and valleys, is 22.6 mₑ. At the edge's own wavevector, the next band lies 0.78 eV lower. Among the states within 0.1 eV of the edge, that vertical distance is no smaller."]}, "run_times": {"this_property": ["r²SCAN+rVV10 single point with band energies, 2 runs (7 atoms, 75 k-points): 7 s (bands at 1 k-point) and 9 s (bands at 27 k-points) on 4 vCPUs (Intel Xeon).", "r²SCAN+rVV10 single point with band energies, 4 runs (7 atoms, 75 k-points): from 7 s (bands at 259 k-points) to 13 s (bands at 320 k-points) on 16 vCPUs, summing to 42 s.", "BoltzTraP2, band interpolation and Boltzmann transport (7 atoms, 3 bands, 409 irreducible k-points): 5 s on 4 vCPUs (AMD EPYC).", "Together these used 13 vCPU-minutes."]}}